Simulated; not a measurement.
{"material": "amorphous B₆₀Si₄₀ at 2.282 g/cm³", "nominal_atomic_percent": {"B": 60.0, "Si": 40.0}, "how_its_cells_were_made": "Learned potentials (NEPs) cooled 6 melts of about 100 atoms (starting temperature 2100 to 2400 K) at 4.6 to 21 K/ps, at the stated density. Of several coolings of each, the amorphous one of lowest energy was annealed by the learned potential PET-MAD. The amorphous ones were 6 from NEP89. VASP, in r²SCAN+rVV10 without spin, then relaxed each glass's atoms at 0 K. Springs hindered gas molecules from forming while it was hot. The density is an input. So fast a quench leaves far more dangling bonds than a real film has, and the composition may really crystallise or unmix.", "cell": "Number 5 of 6. One cell's values scatter about the glass's.", "atoms_in_the_cell": {"B": 60, "Si": 40}, "structure": {"method": "A learned potential's quench, last relaxed in r²SCAN+rVV10 by our DFT code.", "cubic_cell_side_angstrom": 10.884, "positions_angstrom": {"B": [[3.24, 4.5, 7.58], [7.14, 7.75, 9.84], [6.18, 7.62, 8.37], [4.35, 8.79, 10.39], [1.45, 0.99, 2.48], [3.94, 7.66, 4.11], [7.86, 0.11, 10.6], [8.28, 0.57, 6.15], [1.39, 3.93, 2.45], [4.81, 6.76, 2.75], [2.92, 6.04, 6.84], [9.25, 9.03, 3.38], [4.46, 7.06, 5.99], [3.86, 5.79, 1.69], [4.36, 8.19, 8.69], [0.94, 7.97, 5.37], [8.34, 1.26, 9.46], [9.89, 3.84, 9.03], [9.75, 3.49, 7.34], [0.62, 3.32, 0.95], [0.32, 3.33, 3.86], [1.66, 7.49, 6.94], [0.46, 1.52, 3.9], [7.18, 0.34, 4.95], [8.32, 1.11, 7.75], [4.1, 3.26, 6.39], [10.51, 0.87, 2.34], [7.53, 8.88, 8.48], [9.62, 10.28, 2.29], [3.63, 1.0, 8.3], [8.61, 4.58, 8.09], [5.87, 5.47, 3.56], [2.37, 1.87, 9.06], [4.96, 6.41, 4.49], [7.94, 5.62, 6.97], [4.04, 4.22, 9.14], [10.1, 7.19, 1.08], [7.39, 9.39, 10.2], [0.64, 1.54, 0.98], [10.01, 2.38, 1.39], [7.91, 8.17, 2.81], [5.72, 2.76, 7.23], [6.0, 8.56, 0.1], [4.54, 1.5, 6.81], [3.45, 7.53, 7.39], [8.56, 9.95, 0.75], [5.3, 1.47, 8.42], [10.43, 3.83, 2.31], [1.93, 2.52, 3.41], [3.96, 2.39, 9.56], [2.05, 2.44, 1.63], [2.36, 3.6, 8.91], [9.24, 8.61, 1.65], [2.33, 5.29, 2.06], [5.43, 3.14, 8.93], [5.29, 7.35, 9.95], [4.97, 4.32, 7.62], [8.43, 4.51, 9.81], [9.82, 2.34, 3.21], [9.76, 0.22, 6.9]], "Si": [[6.01, 6.01, 7.12], [1.32, 9.55, 9.69], [1.96, 7.38, 3.76], [10.14, 1.68, 8.5], [5.3, 0.03, 5.57], [7.59, 10.2, 3.34], [1.29, 6.93, 1.52], [2.76, 10.33, 2.37], [6.54, 3.97, 10.36], [4.58, 10.53, 0.8], [0.26, 7.96, 8.36], [6.04, 2.65, 1.37], [1.44, 5.91, 5.56], [2.11, 9.58, 6.08], [3.83, 2.0, 0.64], [4.65, 5.54, 10.66], [3.73, 9.64, 4.37], [8.75, 2.71, 10.7], [5.26, 8.76, 6.91], [7.72, 6.25, 3.49], [10.87, 6.51, 10.11], [3.22, 9.92, 8.37], [5.97, 3.48, 3.51], [9.04, 6.04, 5.4], [7.74, 2.79, 6.7], [6.73, 0.4, 1.41], [7.93, 2.26, 4.37], [0.61, 0.71, 5.86], [9.33, 5.53, 2.01], [6.83, 0.05, 8.75], [2.37, 2.25, 7.05], [10.65, 4.3, 5.59], [3.81, 2.96, 4.41], [9.87, 8.25, 5.17], [8.51, 6.35, 10.69], [0.76, 4.27, 10.0], [9.31, 9.13, 7.36], [6.14, 8.01, 1.97], [2.56, 8.73, 0.61], [0.88, 0.89, 9.97]]}}, "density": {"method": "It's an input.", "g_per_cm3": 2.28}, "pressure": {"method": "The static pressure at that density, in r²SCAN+rVV10 by our DFT code.", "known_error": "It was within 1.5 GPa of VASP's in 19 films. It depends on the quench, and isn't a prediction of a deposited film's stress.", "gpa": -4.2}, "thermal_conductivity": {"method": "Calculated by the harmonic theory of Allen and Feldman, in r²SCAN+rVV10 without spin, by our plane-wave PAW DFT code. That relaxed the cell's atoms again at its volume, to 0.003 eV/Å, and found its force constants by perturbation theory, at 500 eV and the k-point (¼, ¼, ¼). They were interpolated to 4×4×4 wavevectors. The long-ranged forces of the Born charges are left out in this cell, where the filled and empty levels at that k-point, which may be a defect's, lie within 0.5 eV, and the levels there are smeared by 0.05 eV. A mode's diffusivity sums its couplings to the others by the heat flux, and we gave that sum's delta function a Gaussian's standard deviation of 1.5 meV, which is four spacings of the lower half of the modes. The modes have Bose–Einstein statistics, and the structure is frozen at every temperature. Anharmonicity, the long free paths of sound waves, any electrons' heat and a film's interfaces are left out.", "known_error": "It failed its check, and can read far too low. For 17 films of silicon nitride, silicon and carbon at room temperature, it gave a median 0.7 of the measured value, and 0.4 to 1.0 for eight in ten. It told them apart no better than one constant does. Hydrogenated silicon came out at a third of the measured value, and a bulk diamond-like carbon at under a tenth. Three carbon films read 0.8 to 1.5 at room temperature, and 0.4 to 0.9 at 100 K.", "cautions": ["Some of these results are doubtful; see the notes after them."], "at_300_k_w_per_m_k": 0.817, "along_x_y_and_z_at_300_k_w_per_m_k": [0.797, 0.809, 0.844], "by_temperature_w_per_m_k": {"100 K": 0.406, "150 K": 0.582, "200 K": 0.696, "250 K": 0.769, "300 K": 0.817, "400 K": 0.873, "500 K": 0.902, "600 K": 0.92}, "notes_on_the_results": {"cautions": ["In this cell, halving or doubling the Gaussian changes the value at 100 K by 20%."]}}, "run_times": ["r²SCAN+rVV10 relaxation, perturbation theory and Allen–Feldman sums in our DFT code (100 atoms): 407 s on 16 vCPUs (AMD EPYC)."]}